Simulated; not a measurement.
{"material": "amorphous Si₆₆Zr₂₅Al₉ oxide", "family": "silicate glasses and oxynitrides", "design": {"base": "Si", "second": "Zr", "second_percent": 25, "third": "Al", "third_percent": 9, "fourth": null, "fourth_percent": 0, "nitrogen": 0}, "nominal_atomic_percent": {"Al": 3.05, "O": 66.16, "Si": 22.34, "Zr": 8.46}, "method": "One cell of this glass, which learned potentials quenched from the melt and DFT then relaxed. One cell's values scatter about the glass's. Springs kept the hot anions from pairing. So fast a quench leaves more disorder than a real glass has, and the composition may really crystallise or unmix. VASP then calculated the cells in r²SCAN+rVV10 at one k-point, without spin. A cell counts as relaxed if no force is over 0.15 eV/Å. A learned potential proposes how the ions follow a strain or a field, and directions in which it slides are pinned. That can leave one cell's modulus a fifth too high. The moduli are Voigt's averages, an upper bound. Neighbours are counted within 1.32 times the cation's usual distance to its three nearest anions, and their means are over the cations. The mean bond length averages each kind of bond's median. The formation energy is from the elements' crystals and molecules, whose runs had their own cutoff and k-meshes, with no correction. The electrons' responses are plain r²SCAN's. The spectrum is of independent electrons on a finer mesh, with the empty bands raised by HSE06's shift. Tauc's line is fitted where α is 30,000 to 200,000 per cm, and no gap is given where it ends well below the cells' lowest transitions. The index is at 633 nm, from ε∞ in a finite field, with that spectrum's dispersion.", "check_against_measurements": {"summary": "Against measurements on dense films and bulk glasses of oxides and oxynitrides, this method's mean error, and its root-mean-square error in a change, were: density 1% low and 5% (45 cases); Young's modulus 18% low and 21% (29 cases); index 1% high and 3% (34 cases); dielectric constant κ 3% low and 37% (76 cases); Tauc gap 13% low and 23% (31 cases, and 1 with no value). Over amorphous materials of all sorts, they were 1% high and 2% for 50 bond lengths, and 1% high and 13% for 53 coordination numbers. No formation energy or thermal conductivity was compared.", "properties": {"density": {"bar": "met", "least_change_taken_as_resolved": "12%"}, "Young's modulus": {"bar": "missed, with an error in a change of 21% (23% among films), against a bar of 11% and 64% for predicting no change", "least_change_taken_as_resolved": "26%"}, "refractive index": {"bar": "missed, with an error in a change of 4.1% among films, against a bar of 3.5% and 19% for predicting no change", "least_change_taken_as_resolved": "7%"}, "dielectric constant κ": {"bar": "missed, with an error in a change of 37% (45% among films), against a bar of 15% and 90% for predicting no change", "least_change_taken_as_resolved": "57%"}, "Tauc gap": {"bar": "missed, with an error in a change of 23%, against a bar of 9% and 39% for predicting no change", "least_change_taken_as_resolved": "26%"}, "mean bond length": {"bar": "missed, with an error in a change of 2.7% among films, against a bar of 2% and 22% for predicting no change", "least_change_taken_as_resolved": "4%"}, "mean coordination number": {"bar": "missed, with an error in a change of 13% (15% among films), against a bar of 10% and 69% for predicting no change", "least_change_taken_as_resolved": "17%"}}}, "atoms_in_the_cell": {"Al": 4, "O": 66, "Si": 22, "Zr": 8}, "density_g_per_cm3": 2.94, "youngs_modulus_gpa": 82.788, "mean_coordination": 4.441, "mean_bond_length_angstrom": 1.772, "formation_energy_ev_per_atom": -3.119, "static_dielectric_constant": 6.181, "refractive_index": 1.626, "tauc_gap_ev": 6.032, "bulk_modulus_gpa": 55.153, "shear_modulus_gpa": 33.12, "electronic_dielectric_constant": 2.597, "hse06_gap_between_levels_at_gamma_ev": 5.882, "failures": [], "structure_from_the_learned_potential": {"cubic_cell_side_angstrom": 11.236, "positions_angstrom": {"Al": [[4.221, 9.506, 5.685], [0.947, 4.58, 0.049], [4.508, 10.289, 2.233], [9.476, 4.579, 9.262]], "O": [[9.953, 8.465, 4.039], [3.038, 10.337, 6.646], [6.768, 8.204, 10.474], [8.072, 8.458, 7.18], [8.601, 6.282, 8.866], [0.496, 1.343, 9.379], [9.542, 0.856, 8.164], [2.94, 9.678, 1.881], [9.618, 3.893, 7.646], [7.806, 11.025, 6.374], [6.589, 3.022, 3.76], [2.289, 3.471, 9.095], [1.103, 4.981, 1.794], [0.489, 0.164, 6.861], [4.847, 1.383, 5.841], [8.502, 6.049, 0.73], [0.848, 8.782, 5.484], [1.683, 0.841, 1.962], [4.508, 3.422, 7.576], [0.671, 10.355, 0.555], [3.907, 3.631, 1.479], [5.997, 2.16, 10.762], [1.064, 2.842, 0.521], [1.013, 7.832, 10.137], [4.373, 10.659, 4.11], [10.997, 4.491, 5.458], [5.069, 0.974, 8.466], [9.273, 6.26, 6.361], [5.7, 4.918, 10.339], [1.342, 6.374, 6.2], [9.72, 1.617, 4.942], [0.675, 9.924, 3.165], [2.173, 3.949, 6.51], [10.178, 1.208, 2.295], [2.336, 0.978, 5.075], [2.497, 1.398, 7.698], [4.318, 7.42, 10.856], [4.807, 0.539, 1.318], [3.386, 7.974, 5.582], [6.868, 2.394, 7.187], [3.271, 6.407, 2.275], [3.299, 5.722, 8.201], [3.93, 2.003, 3.374], [7.639, 5.463, 3.358], [5.736, 9.35, 6.427], [1.833, 8.247, 7.885], [2.826, 1.157, 10.368], [7.555, 9.197, 4.601], [2.059, 4.951, 4.094], [9.232, 3.431, 3.086], [6.117, 6.423, 1.313], [7.424, 1.153, 1.92], [10.894, 4.762, 10.178], [4.77, 9.882, 10.278], [8.022, 3.995, 10.066], [0.555, 2.74, 3.567], [7.976, 7.855, 2.453], [8.366, 3.977, 5.431], [5.537, 9.121, 1.474], [8.813, 10.25, 2.423], [0.933, 7.257, 3.293], [2.505, 5.467, 10.881], [0.015, 10.075, 9.023], [9.405, 0.488, 0.152], [10.485, 7.822, 8.064], [6.677, 3.86, 1.182]], "Si": [[7.893, 3.944, 3.847], [8.572, 8.986, 3.384], [1.943, 7.866, 6.248], [8.808, 0.435, 1.667], [1.322, 4.911, 5.548], [2.07, 0.348, 6.544], [9.057, 7.27, 7.594], [7.291, 9.515, 6.17], [1.557, 10.421, 1.912], [10.988, 0.258, 8.301], [1.823, 6.0, 2.832], [3.901, 0.983, 4.612], [7.585, 6.378, 2.042], [6.647, 3.614, 10.813], [9.589, 4.683, 6.233], [5.313, 2.029, 7.277], [0.305, 8.593, 3.973], [3.107, 4.165, 7.825], [2.071, 1.878, 9.16], [5.383, 8.694, 11.177], [10.261, 2.271, 3.579], [0.453, 8.541, 8.815]], "Zr": [[4.347, 5.488, 0.895], [0.109, 0.984, 0.354], [4.735, 0.596, 10.379], [7.257, 6.327, 10.489], [5.748, 2.283, 2.058], [2.115, 2.804, 2.368], [2.767, 6.975, 9.644], [8.544, 1.569, 6.594]]}}, "structure_relaxed_by_dft": {"cubic_cell_side_angstrom": 11.236, "positions_angstrom": {"Al": [[4.261, 9.457, 5.539], [1.019, 4.559, 0.017], [4.507, 10.318, 2.181], [9.521, 4.645, 9.296]], "O": [[10.011, 8.222, 3.574], [3.203, 10.351, 6.596], [6.785, 8.195, 10.473], [8.061, 8.515, 7.294], [8.639, 6.319, 8.963], [0.538, 1.257, 9.388], [9.614, 0.909, 8.083], [2.952, 9.694, 1.795], [9.591, 3.942, 7.689], [7.509, 11.122, 6.7], [6.55, 2.959, 3.774], [2.243, 3.444, 9.115], [1.195, 4.921, 1.779], [0.584, 0.044, 6.874], [4.881, 1.442, 5.807], [8.572, 6.43, 1.09], [0.699, 8.7, 5.404], [1.658, 0.836, 1.934], [4.437, 3.445, 7.552], [0.636, 10.356, 0.52], [3.874, 3.564, 1.408], [6.079, 2.21, 10.709], [1.034, 2.822, 0.487], [1.017, 7.816, 10.088], [4.377, 10.694, 4.043], [10.919, 4.525, 5.452], [5.079, 1.012, 8.429], [9.112, 6.255, 6.39], [5.825, 5.01, 10.316], [1.338, 6.35, 6.169], [9.627, 1.529, 4.944], [0.722, 9.9, 3.135], [2.053, 3.898, 6.542], [10.104, 1.101, 2.31], [2.357, 0.976, 5.088], [2.529, 1.365, 7.715], [4.322, 7.424, 10.874], [4.799, 0.57, 1.278], [3.293, 8.009, 5.471], [6.847, 2.546, 7.227], [3.417, 6.265, 2.329], [3.196, 5.714, 8.182], [3.902, 2.023, 3.362], [7.56, 5.413, 3.444], [5.875, 9.15, 5.971], [1.799, 8.298, 7.801], [2.905, 1.157, 10.371], [8.262, 9.624, 4.853], [2.036, 4.855, 4.103], [9.17, 3.363, 3.085], [6.127, 6.473, 1.359], [7.377, 1.145, 1.901], [10.958, 4.845, 10.178], [4.801, 9.887, 10.216], [8.173, 4.079, 10.291], [0.483, 2.674, 3.554], [7.488, 7.94, 3.058], [8.349, 3.905, 5.454], [5.554, 9.167, 1.43], [8.708, 10.125, 2.243], [1.113, 7.232, 3.234], [2.566, 5.456, 10.879], [11.146, 10.023, 9.002], [9.343, 0.513, 0.105], [10.508, 7.744, 7.993], [6.543, 3.945, 1.197]], "Si": [[7.85, 3.89, 3.873], [8.614, 9.019, 3.416], [1.866, 7.868, 6.177], [8.732, 0.381, 1.616], [1.262, 4.879, 5.548], [2.153, 0.307, 6.553], [9.015, 7.275, 7.64], [7.385, 9.588, 6.219], [1.557, 10.421, 1.861], [11.016, 0.219, 8.268], [1.934, 5.922, 2.834], [3.915, 1.002, 4.605], [7.469, 6.532, 2.301], [6.697, 3.674, 10.823], [9.522, 4.695, 6.255], [5.308, 2.093, 7.257], [0.325, 8.512, 3.835], [3.024, 4.151, 7.826], [2.096, 1.836, 9.179], [5.382, 8.699, 11.145], [10.191, 2.186, 3.579], [0.434, 8.516, 8.763]], "Zr": [[4.427, 5.414, 0.857], [0.046, 0.979, 0.348], [4.818, 0.617, 10.337], [7.43, 6.396, 10.717], [5.688, 2.295, 2.054], [2.073, 2.796, 2.366], [2.78, 6.981, 9.642], [8.462, 1.589, 6.612]]}}, "run_times": ["melt and quench on the learned potential PET-MAD-S 1.6 (with VASP's single points, to correct its pressure), 6 runs (98 to 101 atoms): 6,427 to 9,615 s each on 4 vCPUs (AMD EPYC).", "r²SCAN+rVV10 relaxation in VASP, 6 runs (98 to 101 atoms): 264 to 977 s each on 16 vCPUs (AMD EPYC, Intel Xeon).", "r²SCAN response to a field in VASP, 4 runs (100 to 101 atoms): 894 to 5,492 s each on 16 vCPUs (AMD EPYC, Intel Xeon).", "r²SCAN+rVV10 force constants in VASP, 4 runs (100 to 101 atoms): 463 to 1,250 s each on 16 vCPUs (AMD EPYC).", "r²SCAN+rVV10 elastic constants in VASP, 6 runs (98 to 101 atoms): 596 to 1,162 s each on 16 vCPUs (AMD EPYC, Intel Xeon).", "HSE06 levels in VASP, 4 runs (100 to 101 atoms): 151 to 299 s each on 16 vCPUs (AMD EPYC, Intel Xeon).", "r²SCAN optical spectrum in VASP, 4 runs (100 to 101 atoms): 659 to 901 s each on 16 vCPUs (AMD EPYC)."]}